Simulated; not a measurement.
{"formula": "Ba2Pd12Bi7", "space_group": "P-3", "property": "relaxed structure and formation energy", "method": {"name": "r²SCAN", "program": "dft", "known_error": "On compounds other than oxides and halides in our tests, it missed measured formation enthalpies by 0.06 eV per atom and volumes by 1.6% on average. Its competing phases and elements may have used any of our builds. Put on one zero, their energies agreed within 0.13 meV per atom in nine of ten, but about one magnetic run in fifty ended in another state."}, "notes": ["A learned potential took the relaxation's first steps, and DFT finished it. No distortion of lower symmetry was looked for, except any that an order of spins or orbitals brings, so the crystal may be unstable against one.", "The values with spin–orbit coupling rest on a further run, with no atom moved. All the others leave it out. In our tests on four compounds of Pb, formation energies lay 0.12 eV per atom below measured enthalpies on average without the coupling, and 0.03 below with it.", "The hull is built from a list of measured and predicted phases of these elements, in the same method. Most of those were relaxed by a learned potential and then loosely by DFT, which in a few left the potential's cell as it was.", "In our tests the cohesive energies of 22 transition metals missed by 0.4 eV per atom on average, and a compound carries its elements' errors in proportion.", "Without spin–orbit coupling, which lowers free atoms of Tl, Pb, Bi and Po, the cohesive energy is too high.", "The states at the Fermi level are averaged over about 0.1 eV.", "A label such as Pd1 counts that element's sites, in the structure's order.", "The formation energy is relative to bcc Ba, fcc Pd (ferromagnetic in r²SCAN, unlike the real metal; the moments lower that metal by about 10 meV per Pd atom) and rhombohedral Bi.", "Our list of phases has no other structure of this formula, so none was compared."], "values": {"formation_energy_eV_per_atom": -0.431, "energy_above_hull_meV_per_atom": 32, "cohesive_energy_eV_per_atom": 3.73, "band_gap_eV": 0.0, "states_at_fermi_level_per_eV_per_atom": 0.51, "unenhanced_sommerfeld_coefficient_mJ_per_K2_per_mol_of_atoms": 1.19, "density_g_per_cm3": 10.73, "volume_Å3_per_atom": 22.22, "magnetic_order": "none", "formation_energy_with_spin_orbit_eV_per_atom": -0.384, "band_gap_with_spin_orbit_eV": 0.0, "states_at_fermi_level_with_spin_orbit_per_eV_per_atom": 0.5, "dimensions_of_bonding": 3, "is_polar": false, "nearest_neighbours_Å": {"Pd–Bi": 2.72, "Ba–Pd": 3.37}, "neighbours": {"Ba": "12 Pd at 3.37 to 3.92 Å and 6 Bi (3 at 3.57 and 3 at 3.72 Å) [3 more Bi at 4.30 Å]", "Pd1": "4 Bi at 2.75 to 2.87 Å, 3 Pd (1 at 2.83, 1 at 2.96 and 1 at 2.99 Å) and 3 Ba (1 at 3.37, 1 at 3.73 and 1 at 3.92 Å) [2 more Pd at 3.70 to 3.87 Å]", "Pd2": "4 Bi at 2.72 to 3.01 Å, 4 Pd (2 at 2.81, 1 at 2.83 and 1 at 2.99 Å) and 1 Ba at 3.85 Å", "Bi1": "6 Pd at 2.77 Å [octahedron]", "Bi2": "7 Pd at 2.72 to 3.01 Å and 2 Ba at 3.57 and 3.72 Å [1 more Ba at 4.30 Å]"}, "shortest_distances_of_other_pairs_Å": {"Bi–Bi": 3.85}, "lowest_mixture_of_other_formulas": [{"formula": "BaPd2Bi2", "space_group": "P2_1/m", "share_of_atoms": 0.476, "formation_energy_eV_per_atom": -0.698, "structure_is_from": "the Materials Project"}, {"formula": "Pd5Bi2", "space_group": "C2/m", "share_of_atoms": 0.333, "formation_energy_eV_per_atom": -0.256, "structure_is_from": "the Materials Project"}, {"formula": "Pd3Bi", "space_group": "Pmma", "share_of_atoms": 0.191, "formation_energy_eV_per_atom": -0.239, "structure_is_from": "the Materials Project"}], "energy_above_that_mixture_meV_per_atom": 32}, "structure": {"cell": {"a": 10.606, "c": 4.79}, "sites": [["Ba", "2d", "1/3", "2/3", 0.283], ["Pd", "6g", 0.0574, 0.4331, 0.6965], ["Pd", "6g", 0.1215, 0.8735, 0.3289], ["Bi", "1a", 0, 0, 0], ["Bi", "6g", 0.0956, 0.7049, 0.8069]], "relaxed_in": "r²SCAN", "before_relaxation": {"source": "a calculated one from the Alexandria database", "space_group": "P-3", "cell": {"a": 10.655, "c": 4.872}, "sites": [["Ba", "2d", "1/3", "2/3", 0.2826], ["Pd", "6g", 0.058, 0.4353, 0.6951], ["Pd", "6g", 0.1203, 0.8714, 0.3306], ["Bi", "1a", 0, 0, 0], ["Bi", "6g", 0.095, 0.7065, 0.8115]]}}, "notes_on_the_results": {"notes": ["The relaxed crystal is itself among the listed phases, one from Alexandria.", "No lower state came from starting with parallel spins."]}, "run_times": {"relaxation_and_ground_state": ["The learned potential PET-MAD, first guess at the structure, which DFT may not use (21 atoms): 11 s on 4 vCPUs (AMD EPYC).", "r²SCAN single point (21 atoms, 24 k-points, spin-polarised): 37 s on 4 vCPUs (Intel Xeon).", "r²SCAN single point, 4 runs (21 atoms): from 8 s (81 k-points, spin-polarised, light settings) to 22 s (275 k-points) on 16 vCPUs, summing to 70 s.", "r²SCAN relaxation (21 atoms, 84 k-points, 6 steps): 47 s on 16 vCPUs (Intel Xeon).", "r²SCAN single point with band energies (21 atoms, 128 k-points, bands at 116 k-points): 1.8 min on 16 vCPUs (Intel Xeon).", "r²SCAN single point with density of states (21 atoms, 45 k-points, 360-point k-mesh for the density of states): 30 s on 16 vCPUs (Intel Xeon).", "r²SCAN+SOC single point with density of states (21 atoms, 45 k-points, 360-point k-mesh for the density of states): 45 s on 16 vCPUs (AMD EPYC).", "Together these used 83 vCPU-minutes."]}}